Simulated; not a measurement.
{"formula": "CeCuAl3", "space_group": "I4mm", "property": "a calculation that gave no result", "of": {"calculation": "magnetocrystalline anisotropy", "settings": {"functional": "r2SCAN", "self-consistent": false}}, "method": {"name": "magnetocrystalline anisotropy, for the crystal as relaxed in r²SCAN", "program": "dft"}, "notes": ["The remaining notes are on the crystal's structure and ground state.", "r²SCAN leaves the 4f electron of trivalent Ce at the Fermi level, which can make an insulator a metal. A partly filled 4f shell has several states in r²SCAN, and a calculation can end in one that is up to 0.1 eV per atom above the lowest.", "r²SCAN can give a metal moments that are too large, or that the real one lacks, and can choose the wrong order."], "caution": "The crystal's structure or ground state is in some doubt; see the notes after the results.", "structure": {"cell": {"a": 4.228, "c": 10.621}, "sites": [["Ce", "2a", 0, 0, 0], ["Cu", "2a", 0, 0, 0.3655], ["Al", "2a", 0, 0, 0.5907], ["Al", "4b", 0, 0.5, 0.2491]], "relaxed_in": "r²SCAN", "starting_structure": "a calculated one from the Materials Project"}, "ground_state": {"method": "r²SCAN", "program": "dft", "energy_above_hull_meV_per_atom": 0, "magnetic_order": "antiferromagnetic", "kind_of_order_is_decided_in_this_method": false}, "notes_on_the_results": {"notes": ["The anisotropy is not settled, since the spins' response to spin–orbit coupling could not be solved.", "The remaining notes are on the crystal's structure and ground state.", "The magnetic order is undecided, since the lowest states are too close to rank with confidence."]}, "run_times": {"this_calculation": ["r²SCAN single point with force-theorem magnetic anisotropy, stopped by an error (10 atoms, 240 k-points, spin-polarised): 76 s on 16 vCPUs (AMD EPYC)."]}}